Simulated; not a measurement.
{"subject": "Diffusion of Mg along the coincidence interface of Al(111) with Ti-terminated TiN(111)", "series": ["Solutes and the host's own atoms diffusing along the coincidence interface of Al(111) with Ti-terminated TiN(111), in which the moving element changes", "Diffusion of Mg along interfaces of Al (fcc), in which the liner or cap changes"], "method": "Plane-wave PAW r²SCAN, at a cutoff of 510 eV, with no spin–orbit coupling, zero-point energy, tunnelling or entropy. The periodic cell has 161 sites and one defect, 10.2 Å from its images. Its size is fixed, as are the atoms at its second interface, 13.9 Å away through the Al and 9.6 Å on the other side. The perfect crystal's cell has 108 sites, and meshes that are about as dense. A learned potential proposed the defect's forms and the hops between them, some of several atoms at once, from 4.5 Å into the Al, where heights are negative, to 1.0 Å beyond the interface. The guest wasn't tried on the sites of the TiN or inside that, where it may lie lower. An optimiser of ours then relaxed on r²SCAN's forces the forms that might be lowest, and the forms and saddles of the lowest routes, aiming at 0.03 eV/Å, on 4 k-points and with a Gaussian smearing of 0.25 eV. Those runs had no spin. It passed by those of the host's hops that the potential, corrected by the case's DFT results, put about 0.3 eV or more under their route's top. Hops in which atoms pass from site to site in a ring round the cell were left out. Each relaxed hop was traced from end to end, in steps that move no atom by more than about 1 Å, so a short one may have no points but its ends and its top. No frequencies were calculated. Each energy is a single point on 28 k-points, with a search for lower electronic states, extrapolated from a smearing of 0.15 eV. There the program solves a few k-points and interpolates to the rest, and the search's trials take a coarser mesh. The other methods are such single points on r²SCAN's deciding structures, on 28 k-points, scaled to their own volume of Al: PBEsol (480 eV, lengths × 1.0048) and RPBE (480 eV, lengths × 1.0177). Lengths, charges and moments are r²SCAN's. A route is a chain of hops that carries Mg on without end, at least partly along the named direction, and its migration barrier is its highest point over that defect's lowest form. A guest and its vacancy or extra atom travel together, within about half the cell's width, so routes on which they part are left out. Each activation energy counts from the lowest state in its own cell, so where the interface binds the mover it can have a higher one than the crystal and still carry more. An activation energy adds the cost of forming that defect from the lowest state of Mg in the same cell, with the host's atoms taken from or given to the perfect crystal.", "known_errors": "In random cases without a gap, a second search, twice as hard and on another potential, changed the easiest direction's value by 0.03 eV on average (2% of the mean value), and by over 0.1 eV in 4 of 32, and the other direction's by 0.02 eV on average (1% of the mean value), and by over 0.1 eV in 3 of 32. In tests, mostly of metals' grain boundaries, a new search in a cell of about twice the area changed the easiest direction's value by 0.15 eV on average (8% of the mean value), and by over 0.1 eV in 7 of 12, and the other direction's by 0.13 eV on average (6% of the mean value), and by over 0.1 eV in 3 of 11. One ordered boundary or interface at 0 K isn't a real one, which is more disordered and has many routes.", "lab_check": "This sort missed its lab check, of activation energies along wires' interfaces. Differences between liners or caps were off by 0.39 eV, or 128% of their measured size. Real liners and caps are often amorphous, and ours are crystals.", "clean_interface": {"method": "r²SCAN", "surface_cells_of_wire_and_partner": [13, 12], "angle_between_their_shortest_lattice_vectors_deg": 16.1, "wire_strain_percent": 0, "partner_principal_strains_percent": [-1.7, -1.7], "wire_thickness_A": 13.9, "partner_thickness_A": 9.6, "wire_atoms_in_a_full_layer": 13, "wire_atoms_added_at_the_interface": -1, "wires_outer_layers": [{"atoms": 12, "spacing_from_the_partners_first_layer_A": 2.22}], "pairs_across_the_interface": {"Al-N": {"shortest_A": 3.73}, "Al-Ti": {"shortest_A": 2.75, "within_3.37_A": {"pairs_per_nm2": 40.1, "mean_A": 2.79}}}, "work_of_parting_one_layer_within_the_wire_J_m2": 1.79, "found_by": "learned potentials' searches over translations and the number of the wire's atoms, with the lowest forms relaxed in r²SCAN. The orientation and termination were chosen, and the interface was kept sharp."}, "in_the_perfect_crystal": [{"defect": "Mg on a site", "searched": {"PET-MAD": {"starts": 5, "forms": 1}, "r²SCAN": {"forms": 1}}, "forms": [{"form": "A", "Mg": {"neighbours_A": {"Al": [2.85, 2.85, 2.85, 2.85, 2.85, 2.86, 2.86, 2.86, 2.86, 2.86, 2.86, 2.86]}, "next_atom_beyond_those_A": 3.99, "Voronoi_volume_A3": 16.5, "from_the_nearest_Al_site_A": 0.0}, "over_the_lowest_form_eV": {"r²SCAN": 0.0}}], "lowest_form_over_the_lowest_state_of_Mg_here_eV": {"r²SCAN": 0.0, "PBEsol": 0.0, "RPBE": 0.0}}, {"defect": "Mg in place of Al, with one Al vacancy", "searched": {"PET-MAD": {"starts": 20, "forms": 7, "paths": 21}, "r²SCAN": {"forms": 7, "paths": 2, "further_tops_looked_at": 7}}, "forms": [{"form": "A", "Mg": {"neighbours_A": {"Al": [2.85, 2.85, 2.85, 2.85, 2.86, 2.86, 2.86, 2.86, 2.86, 2.86, 2.87, 2.89]}, "next_atom_beyond_those_A": 3.98, "Voronoi_volume_A3": 16.5, "from_the_nearest_Al_site_A": 0.02}, "emptiest_Al_site_before_it_was_emptied": {"neighbours_A": {"Al": [2.82, 2.82, 2.82, 2.82, 2.82, 2.82, 2.82, 2.82, 2.82, 2.82, 2.82, 2.82]}, "next_atom_beyond_those_A": 3.99, "Voronoi_volume_A3": 15.9}, "nearest_atom_to_that_site_now_A": 2.74, "Mg_to_that_A": 5.63, "over_the_lowest_form_eV": {"r²SCAN": 0.0}}, {"form": "B", "Mg": {"neighbours_A": {"Al": [2.85, 2.85, 2.85, 2.85, 2.85, 2.86, 2.86, 2.86, 2.86, 2.86, 2.86, 2.86]}, "next_atom_beyond_those_A": 3.98, "Voronoi_volume_A3": 16.5, "from_the_nearest_Al_site_A": 0.01}, "emptiest_Al_site_before_it_was_emptied": {"neighbours_A": {"Al": [2.82, 2.82, 2.82, 2.82, 2.82, 2.82, 2.82, 2.82, 2.82, 2.82, 2.82, 2.82]}, "next_atom_beyond_those_A": 3.99, "Voronoi_volume_A3": 15.9}, "nearest_atom_to_that_site_now_A": 2.78, "Mg_to_that_A": 3.99, "over_the_lowest_form_eV": {"r²SCAN": 0.01}}, {"form": "C", "Mg": {"neighbours_A": {"Al": [2.81, 2.81, 2.82, 2.82, 2.84, 2.85, 2.9, 2.9, 2.9, 2.91, 2.94]}, "next_atom_beyond_those_A": 3.84, "Voronoi_volume_A3": 18.0, "from_the_nearest_Al_site_A": 0.12}, "emptiest_Al_site_before_it_was_emptied": {"neighbours_A": {"Al": [2.82, 2.82, 2.82, 2.82, 2.82, 2.82, 2.82, 2.82, 2.82, 2.82, 2.82, 2.82]}, "next_atom_beyond_those_A": 3.99, "Voronoi_volume_A3": 15.9}, "nearest_atom_to_that_site_now_A": 2.7, "Mg_to_that_A": 2.7, "over_the_lowest_form_eV": {"r²SCAN": 0.02}}, {"form": "D", "Mg": {"neighbours_A": {"Al": [2.85, 2.85, 2.85, 2.85, 2.86, 2.86, 2.86, 2.86, 2.86, 2.86, 2.86, 2.86]}, "next_atom_beyond_those_A": 3.99, "Voronoi_volume_A3": 16.5, "from_the_nearest_Al_site_A": 0.0}, "emptiest_Al_site_before_it_was_emptied": {"neighbours_A": {"Al": [2.82, 2.82, 2.82, 2.82, 2.82, 2.82, 2.82, 2.82, 2.82, 2.82, 2.82, 2.82]}, "next_atom_beyond_those_A": 3.99, "Voronoi_volume_A3": 15.9}, "nearest_atom_to_that_site_now_A": 2.78, "Mg_to_that_A": 6.31, "over_the_lowest_form_eV": {"r²SCAN": 0.04}}], "lowest_form_over_the_lowest_state_of_Mg_here_eV": {"r²SCAN": 0.72, "PBEsol": 0.75, "RPBE": 0.63}, "main_hops": [{"hop": 1, "between_forms": ["C", "C"], "atoms_that_move_A": [["Mg", 2.58]], "Mg_at_the_top": {"neighbours_A": {"Al": [2.65, 2.66, 2.66, 2.66, 3.09, 3.09, 3.09, 3.09]}, "next_atom_beyond_those_A": 3.68, "Voronoi_volume_A3": 20.6}, "top_over_its_two_ends_eV": {"r²SCAN": [0.61, 0.61]}, "top_over_the_lowest_form_eV": {"r²SCAN": 0.63}}, {"hop": 2, "between_forms": ["C", "B"], "atoms_that_move_A": [["Al", 2.71]], "Al_at_the_top": {"neighbours_A": {"Al": [2.58, 2.58, 2.6, 2.6, 3.02, 3.05, 3.1], "Mg": [3.04]}, "next_atom_beyond_those_A": 3.67, "Voronoi_volume_A3": 20.0}, "top_over_its_two_ends_eV": {"r²SCAN": [0.7, 0.71]}, "top_over_the_lowest_form_eV": {"r²SCAN": 0.72}}], "lowest_route_in_any_direction": {"hops_in_a_repeat": 7, "repeat_A": 2.83, "highest_hop": 2, "migration_barrier_eV": {"r²SCAN": 0.72, "PBEsol": 0.58, "RPBE": 0.55}}}, {"defect": "Mg as an interstitial, or on a site beside an interstitial Al atom", "not_calculated": "The learned potential put this defect's forms, and any routes that it found, over 1 eV above another's."}], "at_the_interface": [{"defect": "Mg on a site", "searched": {"PET-MAD": {"starts": 25, "forms": 9}, "r²SCAN": {"forms": 5}}, "forms": [{"form": "A", "Mg": {"height_A": -3.44, "neighbours_A": {"Al": [2.78, 2.79, 2.87, 2.88, 2.88, 2.89, 2.89, 2.89, 2.9, 2.94, 2.95, 3.03]}, "next_atom_beyond_those_A": 3.96, "Voronoi_volume_A3": 17.0, "from_the_nearest_Al_site_A": 0.08}, "over_the_lowest_form_eV": {"r²SCAN": 0.0}}, {"form": "B", "Mg": {"height_A": -3.47, "neighbours_A": {"Al": [2.78, 2.81, 2.82, 2.86, 2.87, 2.88, 2.88, 2.88, 2.89, 2.92, 2.93]}, "next_atom_beyond_those_A": 3.44, "Voronoi_volume_A3": 17.1, "from_the_nearest_Al_site_A": 0.1}, "over_the_lowest_form_eV": {"r²SCAN": 0.08}}], "lowest_form_over_the_lowest_state_of_Mg_here_eV": {"r²SCAN": 0.0, "PBEsol": 0.0, "RPBE": 0.0}}, {"defect": "Mg in place of Al, with one Al vacancy", "searched": {"PET-MAD": {"starts": 216, "forms": 182, "paths": 167}, "r²SCAN": {"forms": 23, "paths": 21, "further_tops_looked_at": 11}}, "forms": [{"form": "A", "Mg": {"height_A": -3.45, "neighbours_A": {"Al": [2.79, 2.89, 2.89, 2.9, 2.9, 2.93, 2.95, 2.99, 3.04, 3.06, 3.06, 3.07]}, "next_atom_beyond_those_A": 3.74, "Voronoi_volume_A3": 18.2, "from_the_nearest_Al_site_A": 1.25}, "emptiest_Al_site_before_it_was_emptied": {"height_A": -3.49, "neighbours_A": {"Al": [2.79, 2.79, 2.79, 2.85, 2.85, 2.85, 2.86, 2.86, 2.86, 2.89, 2.89, 2.89]}, "next_atom_beyond_those_A": 4.0, "Voronoi_volume_A3": 16.3}, "nearest_atom_to_that_site_now_A": 1.73, "Mg_to_that_A": 1.73, "host_atoms_well_off_their_sites": 8, "over_the_lowest_form_eV": {"r²SCAN": 0.0}}, {"form": "B", "Mg": {"height_A": -3.46, "neighbours_A": {"Al": [2.69, 2.86, 2.9, 2.93, 2.94, 2.95, 3.0, 3.02, 3.06, 3.08, 3.18, 3.44, 3.51]}, "next_atom_beyond_those_A": 3.94, "Voronoi_volume_A3": 18.8, "from_the_nearest_Al_site_A": 1.09}, "emptiest_Al_site_before_it_was_emptied": {"height_A": -3.49, "neighbours_A": {"Al": [2.79, 2.79, 2.79, 2.85, 2.85, 2.85, 2.86, 2.86, 2.86, 2.89, 2.89, 2.89]}, "next_atom_beyond_those_A": 4.0, "Voronoi_volume_A3": 16.3}, "nearest_atom_to_that_site_now_A": 1.7, "Mg_to_that_A": 4.59, "host_atoms_well_off_their_sites": 8, "over_the_lowest_form_eV": {"r²SCAN": 0.02}}, {"form": "C", "Mg": {"height_A": -1.56, "neighbours_A": {"Al": [2.97, 2.98, 2.99, 3.01, 3.02, 3.03, 3.14, 3.26, 3.28, 3.58, 3.63, 3.75], "Ti": [3.15, 3.16, 3.17]}, "next_atom_beyond_those_A": 4.18, "Voronoi_volume_A3": 21.9, "from_the_nearest_Al_site_A": 0.49}, "emptiest_Al_site_before_it_was_emptied": {"height_A": -3.63, "neighbours_A": {"Al": [2.62, 2.75, 2.75, 2.8, 2.81, 2.81, 2.82, 2.82, 2.84, 2.85]}, "next_atom_beyond_those_A": 3.47, "Voronoi_volume_A3": 16.5}, "nearest_atom_to_that_site_now_A": 2.13, "Mg_to_that_A": 2.13, "over_the_lowest_form_eV": {"r²SCAN": 0.09}}, {"form": "D", "Mg": {"height_A": -3.42, "neighbours_A": {"Al": [2.76, 2.83, 2.84, 2.87, 2.87, 2.91, 2.92, 2.93, 2.95, 2.98, 3.0]}, "next_atom_beyond_those_A": 3.98, "Voronoi_volume_A3": 18.5, "from_the_nearest_Al_site_A": 0.09}, "emptiest_Al_site_before_it_was_emptied": {"height_A": -3.47, "neighbours_A": {"Al": [2.72, 2.76, 2.81, 2.83, 2.84, 2.85, 2.86, 2.87, 2.87, 2.88, 2.97, 3.08]}, "next_atom_beyond_those_A": 3.96, "Voronoi_volume_A3": 16.5}, "nearest_atom_to_that_site_now_A": 2.66, "Mg_to_that_A": 2.84, "over_the_lowest_form_eV": {"r²SCAN": 0.17}}, {"form": "E", "Mg": {"height_A": -3.44, "neighbours_A": {"Al": [2.75, 2.78, 2.86, 2.87, 2.88, 2.92, 2.93, 2.97, 2.97, 2.97, 2.99]}, "next_atom_beyond_those_A": 3.9, "Voronoi_volume_A3": 18.5, "from_the_nearest_Al_site_A": 0.14}, "emptiest_Al_site_before_it_was_emptied": {"height_A": -3.47, "neighbours_A": {"Al": [2.72, 2.76, 2.81, 2.83, 2.84, 2.85, 2.86, 2.87, 2.87, 2.88, 2.97, 3.08]}, "next_atom_beyond_those_A": 3.96, "Voronoi_volume_A3": 16.5}, "nearest_atom_to_that_site_now_A": 2.63, "Mg_to_that_A": 2.74, "over_the_lowest_form_eV": {"r²SCAN": 0.18}}, {"form": "F", "Mg": {"height_A": -3.47, "neighbours_A": {"Al": [2.78, 2.79, 2.82, 2.85, 2.85, 2.86, 2.88, 2.93, 2.95, 2.95, 3.02]}, "next_atom_beyond_those_A": 3.44, "Voronoi_volume_A3": 17.3, "from_the_nearest_Al_site_A": 0.11}, "emptiest_Al_site_before_it_was_emptied": {"height_A": -3.52, "neighbours_A": {"Al": [2.73, 2.76, 2.77, 2.81, 2.81, 2.85, 2.85, 2.85, 2.86, 2.87, 2.88]}, "next_atom_beyond_those_A": 3.5, "Voronoi_volume_A3": 16.5}, "nearest_atom_to_that_site_now_A": 2.56, "Mg_to_that_A": 5.02, "over_the_lowest_form_eV": {"r²SCAN": 0.21}}, {"form": "G", "Mg": {"height_A": -3.46, "neighbours_A": {"Al": [2.78, 2.79, 2.81, 2.85, 2.86, 2.9, 2.91, 2.91, 2.93, 2.94, 2.96]}, "next_atom_beyond_those_A": 3.39, "Voronoi_volume_A3": 17.3, "from_the_nearest_Al_site_A": 0.15}, "emptiest_Al_site_before_it_was_emptied": {"height_A": -3.55, "neighbours_A": {"Al": [2.66, 2.77, 2.79, 2.79, 2.81, 2.82, 2.83, 2.84, 2.85, 2.87, 3.12, 3.34]}, "next_atom_beyond_those_A": 3.77, "Voronoi_volume_A3": 16.5}, "nearest_atom_to_that_site_now_A": 2.45, "Mg_to_that_A": 4.8, "over_the_lowest_form_eV": {"r²SCAN": 0.22}}], "lowest_form_over_the_lowest_state_of_Mg_here_eV": {"r²SCAN": 0.43, "PBEsol": 0.44, "RPBE": 0.4}, "main_hops": [{"hop": 1, "between_forms": ["G", "one that isn't listed"], "atoms_that_move_A": [["Al", 2.58]], "Al_at_the_top": {"height_A": -3.39, "neighbours_A": {"Al": [2.61, 2.67, 2.68, 2.73, 2.75, 3.0, 3.12, 3.13]}, "next_atom_beyond_those_A": 3.49, "Voronoi_volume_A3": 20.1}, "top_over_the_lowest_form_eV": {"r²SCAN": 0.72}}, {"hop": 2, "between_forms": ["one that isn't listed", "one that isn't listed"], "atoms_that_move_A": [["Al", 2.55]], "Al_at_the_top": {"height_A": -3.4, "neighbours_A": {"Al": [2.63, 2.63, 2.66, 2.67, 2.81, 3.07, 3.14]}, "next_atom_beyond_those_A": 3.4, "Voronoi_volume_A3": 20.6}, "top_over_the_lowest_form_eV": {"r²SCAN": 0.72}}, {"hop": 3, "between_forms": ["G", "F"], "atoms_that_move_A": [["Al", 2.91]], "Al_at_the_top": {"height_A": -3.43, "neighbours_A": {"Al": [2.54, 2.6, 2.66, 2.74, 2.75]}, "next_atom_beyond_those_A": 3.05, "Voronoi_volume_A3": 19.9}, "top_over_its_two_ends_eV": {"r²SCAN": [0.53, 0.54]}, "top_over_the_lowest_form_eV": {"r²SCAN": 0.75}}, {"hop": 4, "between_forms": ["D", "E"], "atoms_that_move_A": [["Mg", 2.71]], "Mg_at_the_top": {"height_A": -3.48, "neighbours_A": {"Al": [2.67, 2.67, 2.69, 2.71]}, "next_atom_beyond_those_A": 3.08, "Voronoi_volume_A3": 21.1}, "top_over_its_two_ends_eV": {"r²SCAN": [0.58, 0.57]}, "top_over_the_lowest_form_eV": {"r²SCAN": 0.75}}], "lowest_route_along_[-101]": {"hops_in_a_repeat": 35, "repeat_A": {"[-101]": 9.89, "[1-21]": 2.44}, "highest_hop": 4, "migration_barrier_eV": {"r²SCAN": 0.75, "PBEsol": 0.72, "RPBE": 0.63}}, "lowest_route_along_[1-21]": {"hops_in_a_repeat": 35, "repeat_A": {"[-101]": 9.89, "[1-21]": 2.44}, "highest_hop": 4, "migration_barrier_eV": {"r²SCAN": 0.75, "PBEsol": 0.72, "RPBE": 0.63}}}, {"defect": "Mg as an interstitial, or on a site beside an interstitial Al atom", "not_calculated": "The learned potential put this defect's forms, and any routes that it found, over 1 eV above another's."}], "result": {"in the perfect crystal": {"carried_in_r²SCAN_by": "Mg in place of Al, with one Al vacancy", "activation_energy_eV": {"r²SCAN": 1.44, "PBEsol": 1.33, "RPBE": 1.18}}, "along [-101]": {"carried_in_r²SCAN_by": "Mg in place of Al, with one Al vacancy", "activation_energy_eV": {"r²SCAN": 1.18, "PBEsol": 1.16, "RPBE": 1.02}}, "along [1-21]": {"carried_in_r²SCAN_by": "Mg in place of Al, with one Al vacancy", "activation_energy_eV": {"r²SCAN": 1.18, "PBEsol": 1.16, "RPBE": 1.02}}, "segregation_energy_eV_negative_if_bound": {"r²SCAN": -0.15, "PBEsol": -0.17, "RPBE": -0.15}, "easiest_top_over_the_lowest_state_in_the_perfect_crystal_eV": {"r²SCAN": 1.04, "PBEsol": 0.99, "RPBE": 0.87}, "easiest_direction_less_the_perfect_crystal_eV": {"r²SCAN": -0.26, "PBEsol": -0.17, "RPBE": -0.16}, "agreement": "The methods agree on the sign. In r²SCAN, PBEsol and RPBE the activation energy is lower along the interface. They span 0.10 eV, or 38% of the largest.", "with_the_segregation_energy_counted": {"about": "That difference plus the segregation energy is the change in the activation energy of the flux of Mg, while it's dilute and in equilibrium with the perfect crystal. A strongly bound one soon fills its sites, and then gains less.", "easiest_direction_less_the_perfect_crystal_eV": {"r²SCAN": -0.41, "PBEsol": -0.33, "RPBE": -0.31}, "agreement": "The methods agree on the sign. In r²SCAN, PBEsol and RPBE that flux has a lower activation energy along the interface. They span 0.10 eV, or 24% of the largest."}, "log10_rates": {"about": "The common logarithm of (kT/h) exp(−E/kT), per second, with that activation energy as E. The prefactor is assumed, and entropies and correlation are left out, so it may be off by a few powers of ten.", "at_100_C": {"easiest direction": {"r²SCAN": -3.0, "PBEsol": -2.8, "RPBE": -0.9, "spread": 2.1}, "perfect crystal": {"r²SCAN": -6.6, "PBEsol": -5.1, "RPBE": -3.0, "spread": 3.6}}, "at_400_C": {"easiest direction": {"r²SCAN": 4.3, "PBEsol": 4.5, "RPBE": 5.5, "spread": 1.2}, "perfect crystal": {"r²SCAN": 2.4, "PBEsol": 3.2, "RPBE": 4.3, "spread": 1.9}}}}, "structures": {"of": "Mg in place of Al, with one Al vacancy, at the interface, relaxed in r²SCAN", "cell_A": [[9.8873, 2.4465, 0.0], [-7.0623, 7.3394, 0.0], [0.0, 0.0, 23.5013]], "interface_at_z_A": 11.75, "symbols": "N N N N N N N N N N N N Ti Ti Ti Ti Ti Ti Ti Ti Ti Ti Ti Ti Al Al Al Al Al Al Al Al Al Al Al Al Al Ti Ti Ti Ti Ti Ti Ti Ti Ti Ti Ti Ti N N N N N N N N N N N N Ti Ti Ti Ti Ti Ti Ti Ti Ti Ti Ti Ti N N N N N N N N N N N N Ti Ti Ti Ti Ti Ti Ti Ti Ti Ti Ti Ti Al Al Al Al Al Al Al Al Al Al Al Al Al Al Al Al Al Al Al Al Al Al Al Al Al Al Al Al Al Al Al Al Al Al Al Al Al Al Al Al Al Al Al Al Al Al Al Al Al Al Al Al Al Al Al Al Al Al Al Al Al Al Mg", "lowest_form_A": [[-0.23, 4.52, 18.96], [-3.74, 8.15, 19.0], [2.59, 3.69, 19.0], [1.87, 6.55, 19.01], [-0.93, 7.37, 18.99], [5.45, 2.89, 19.0], [4.73, 5.71, 18.99], [8.29, 2.08, 19.01], [-2.31, 2.47, 18.96], [-3.04, 5.29, 18.96], [-5.85, 6.09, 19.01], [0.51, 1.65, 18.99], [-0.65, 2.91, 20.14], [-4.19, 6.48, 20.17], [2.17, 2.04, 20.16], [1.37, 4.91, 20.17], [-1.44, 5.74, 20.14], [4.96, 1.28, 20.16], [4.23, 4.07, 20.16], [0.68, 7.84, 20.14], [7.12, 3.33, 20.17], [-3.5, 3.64, 20.14], [3.51, 6.87, 20.14], [-6.95, 7.36, 20.14], [5.38, 4.9, 22.44], [3.92, 7.62, 22.59], [9.14, 2.45, 22.59], [-1.91, 2.46, 22.46], [-3.24, 4.95, 22.46], [-4.95, 7.61, 22.44], [0.88, 2.62, 22.44], [-0.42, 4.86, 22.46], [-1.95, 7.2, 22.44], [3.79, 2.46, 22.42], [2.73, 5.01, 22.44], [1.13, 7.11, 22.59], [6.52, 2.1, 22.44], [-4.22, 6.55, 12.86], [-0.69, 2.88, 12.86], [-1.39, 5.73, 12.84], [4.96, 1.25, 12.84], [2.14, 2.06, 12.85], [1.43, 4.91, 12.85], [0.73, 7.77, 12.86], [4.25, 4.1, 12.85], [3.55, 6.95, 12.86], [0.02, 0.02, 12.86], [7.08, 3.29, 12.85], [-3.52, 3.69, 12.86], [-2.57, 6.95, 14.02], [0.96, 3.28, 14.02], [0.25, 6.14, 14.02], [6.61, 1.66, 14.02], [3.79, 2.47, 14.02], [3.08, 5.32, 14.02], [2.38, 8.18, 14.03], [5.9, 4.51, 14.02], [-4.69, 4.92, 14.02], [1.67, 0.43, 14.03], [-1.16, 1.25, 14.02], [-1.86, 4.1, 14.02], [-3.04, 5.32, 15.23], [0.5, 1.65, 15.24], [-0.22, 4.51, 15.23], [-0.92, 7.36, 15.24], [3.32, 0.84, 15.24], [2.61, 3.69, 15.24], [1.9, 6.55, 15.24], [5.44, 2.87, 15.24], [4.73, 5.73, 15.24], [-5.86, 6.13, 15.24], [8.26, 2.06, 15.24], [-2.33, 2.46, 15.24], [-1.39, 5.73, 16.49], [2.14, 2.05, 16.51], [1.43, 4.91, 16.5], [0.73, 7.77, 16.5], [4.97, 1.25, 16.5], [4.25, 4.1, 16.51], [3.55, 6.95, 16.5], [7.09, 3.28, 16.5], [-3.51, 3.69, 16.5], [-4.22, 6.54, 16.5], [0.03, 0.02, 16.5], [-0.68, 2.87, 16.5], [-1.86, 4.09, 17.76], [-5.38, 7.75, 17.77], [0.97, 3.28, 17.77], [0.26, 6.14, 17.78], [-2.57, 6.95, 17.77], [3.79, 2.46, 17.78], [3.07, 5.32, 17.77], [6.62, 1.66, 17.77], [5.9, 4.5, 17.77], [-4.69, 4.9, 17.78], [2.38, 8.17, 17.78], [-1.15, 1.24, 17.78], [6.6, 4.08, 1.29], [5.22, 6.57, 1.31], [-6.1, 6.6, 1.36], [-0.47, 1.65, 1.3], [-1.86, 4.1, 1.29], [-3.28, 6.58, 1.28], [2.38, 1.68, 1.3], [1.0, 4.1, 1.28], [-0.43, 6.53, 1.3], [5.19, 1.64, 1.3], [3.82, 4.09, 1.3], [2.44, 6.53, 1.35], [0.93, 8.96, 1.36], [-4.66, 5.76, 3.61], [0.96, 0.87, 3.63], [-0.44, 3.28, 3.58], [-1.86, 5.74, 3.58], [-3.28, 8.2, 3.63], [2.39, 3.29, 3.64], [0.99, 5.72, 3.6], [-0.46, 8.17, 3.63], [5.2, 3.29, 3.64], [3.82, 5.74, 3.63], [2.37, 8.18, 3.62], [8.0, 3.3, 3.61], [6.62, 5.74, 3.61], [-3.25, 4.96, 5.96], [-4.74, 7.45, 5.97], [0.94, 2.52, 5.97], [-0.39, 4.89, 5.86], [-1.88, 7.34, 5.92], [3.79, 2.49, 6.02], [2.49, 4.96, 5.96], [0.99, 7.3, 5.89], [6.59, 2.39, 5.96], [5.26, 4.93, 5.97], [3.84, 7.44, 5.89], [9.37, 2.49, 5.88], [-1.89, 2.48, 5.97], [-4.26, 6.39, 8.38], [2.21, 1.96, 8.34], [1.36, 4.84, 8.36], [5.0, 1.35, 8.32], [4.17, 4.07, 8.34], [3.43, 6.83, 8.41], [0.72, 7.93, 8.43], [7.15, 3.39, 8.36], [6.31, 6.06, 8.34], [-6.93, 7.32, 8.43], [-0.59, 2.82, 8.35], [-0.21, 4.47, 10.63], [-3.72, 8.15, 10.61], [2.6, 3.66, 10.62], [1.87, 6.53, 10.64], [-0.91, 7.4, 10.63], [5.43, 2.9, 10.62], [4.71, 5.72, 10.64], [-5.86, 6.11, 10.66], [8.27, 2.1, 10.65], [-2.34, 2.5, 10.63], [-3.06, 5.31, 10.64], [0.51, 1.64, 10.64], [-1.43, 5.77, 8.3]], "top_of_the_easiest_route_A": [[-0.23, 4.52, 18.96], [-3.74, 8.15, 19.0], [2.59, 3.69, 19.0], [1.87, 6.55, 19.01], [-0.93, 7.37, 18.99], [5.45, 2.89, 19.0], [4.73, 5.71, 18.99], [8.29, 2.08, 19.01], [-2.31, 2.47, 18.96], [-3.04, 5.29, 18.96], [-5.85, 6.09, 19.01], [0.51, 1.65, 18.99], [-0.65, 2.91, 20.14], [-4.19, 6.48, 20.17], [2.17, 2.04, 20.16], [1.37, 4.91, 20.17], [-1.44, 5.74, 20.14], [4.96, 1.28, 20.16], [4.23, 4.07, 20.16], [0.68, 7.84, 20.14], [7.12, 3.33, 20.17], [-3.5, 3.64, 20.14], [3.51, 6.87, 20.14], [-6.95, 7.36, 20.14], [5.38, 4.9, 22.44], [3.92, 7.62, 22.59], [9.14, 2.45, 22.59], [-1.91, 2.46, 22.46], [-3.24, 4.95, 22.46], [-4.95, 7.61, 22.44], [0.88, 2.62, 22.44], [-0.42, 4.86, 22.46], [-1.95, 7.2, 22.44], [3.79, 2.46, 22.42], [2.73, 5.01, 22.44], [1.13, 7.11, 22.59], [6.52, 2.1, 22.44], [-4.21, 6.52, 12.88], [-0.67, 2.86, 12.86], [-1.39, 5.72, 12.86], [4.97, 1.24, 12.85], [2.15, 2.04, 12.84], [1.43, 4.89, 12.86], [0.74, 7.75, 12.88], [4.26, 4.08, 12.85], [3.55, 6.93, 12.88], [0.03, 0.0, 12.87], [7.09, 3.27, 12.86], [-3.51, 3.67, 12.87], [-2.56, 6.94, 14.03], [0.97, 3.26, 14.02], [0.26, 6.12, 14.02], [6.62, 1.64, 14.03], [3.79, 2.45, 14.02], [3.08, 5.3, 14.03], [2.38, 8.16, 14.03], [5.91, 4.49, 14.03], [-4.68, 4.89, 14.04], [1.68, 0.41, 14.03], [-1.15, 1.23, 14.02], [-1.85, 4.08, 14.02], [-3.04, 5.31, 15.24], [0.5, 1.64, 15.24], [-0.21, 4.5, 15.24], [-0.92, 7.35, 15.24], [3.32, 0.83, 15.24], [2.61, 3.68, 15.24], [1.91, 6.53, 15.25], [5.44, 2.86, 15.24], [4.73, 5.71, 15.24], [-5.86, 6.12, 15.25], [8.27, 2.05, 15.24], [-2.32, 2.45, 15.24], [-1.39, 5.72, 16.5], [2.15, 2.05, 16.51], [1.43, 4.9, 16.51], [0.73, 7.76, 16.51], [4.97, 1.24, 16.51], [4.26, 4.08, 16.51], [3.55, 6.94, 16.51], [7.09, 3.28, 16.51], [-3.51, 3.68, 16.5], [-4.21, 6.53, 16.51], [0.03, 0.01, 16.51], [-0.68, 2.86, 16.5], [-1.86, 4.09, 17.76], [-5.38, 7.75, 17.78], [0.97, 3.27, 17.77], [0.26, 6.14, 17.78], [-2.56, 6.95, 17.77], [3.79, 2.46, 17.78], [3.07, 5.31, 17.78], [6.62, 1.66, 17.78], [5.9, 4.5, 17.78], [-4.69, 4.9, 17.78], [2.38, 8.17, 17.79], [-1.14, 1.23, 17.78], [6.6, 4.13, 1.27], [5.2, 6.63, 1.31], [-6.13, 6.66, 1.35], [-0.48, 1.7, 1.3], [-1.87, 4.16, 1.29], [-3.31, 6.63, 1.27], [2.35, 1.74, 1.28], [0.98, 4.17, 1.25], [-0.46, 6.6, 1.29], [5.16, 1.7, 1.28], [3.8, 4.16, 1.28], [2.41, 6.6, 1.36], [0.91, 9.01, 1.36], [-4.7, 5.86, 3.6], [0.95, 0.95, 3.63], [-0.47, 3.37, 3.59], [-1.88, 5.84, 3.59], [-3.3, 8.28, 3.58], [2.32, 3.4, 3.56], [0.93, 5.82, 3.6], [-0.51, 8.28, 3.62], [5.18, 3.41, 3.54], [3.76, 5.83, 3.62], [2.35, 8.29, 3.64], [7.99, 3.38, 3.61], [6.59, 5.83, 3.58], [-3.29, 5.05, 5.9], [-4.67, 7.54, 5.96], [0.97, 2.59, 5.97], [-0.5, 5.03, 5.9], [-1.92, 7.56, 6.01], [3.74, 2.7, 5.74], [2.31, 5.09, 5.93], [0.88, 7.51, 5.9], [6.52, 2.64, 5.91], [5.17, 5.08, 5.92], [3.78, 7.54, 5.9], [9.4, 2.61, 5.94], [-1.9, 2.6, 5.9], [-1.9, 4.15, 8.26], [-3.2, 6.56, 8.28], [1.0, 4.12, 8.25], [-0.41, 6.53, 8.2], [3.72, 4.58, 8.29], [2.36, 6.9, 8.13], [0.7, 9.12, 8.15], [6.44, 4.2, 8.24], [5.18, 6.82, 8.24], [-6.08, 6.88, 8.2], [-0.59, 1.77, 8.22], [-0.26, 4.5, 10.63], [-3.72, 8.02, 10.67], [2.58, 3.64, 10.61], [1.86, 6.5, 10.68], [-0.89, 7.41, 10.64], [5.47, 2.91, 10.58], [4.73, 5.7, 10.67], [-5.85, 6.01, 10.67], [8.31, 2.04, 10.68], [-2.28, 2.45, 10.63], [-3.03, 5.22, 10.65], [0.55, 1.56, 10.61], [3.7, 1.89, 8.27]]}, "run_times": ["search for forms and paths on the learned potential PET-MAD, 16 runs (107 to 161 atoms): 3 to 4,137 s each on 8 vCPUs (AMD EPYC, Intel Xeon).", "search for forms and paths on the learned potential PET-MAD, 2 runs (160 to 162 atoms): 1,265 to 8,555 s each on 16 vCPUs (AMD EPYC, Intel Xeon).", "r²SCAN relaxations of forms, paths and saddles in the DFT code, 62 runs (107 to 161 atoms): 100 to 1,400 s each on 8 vCPUs (AMD EPYC, AMD EPYC 9755, Intel Xeon, Intel Xeon 6975P-C).", "r²SCAN single point, with a search for lower electronic states, in the DFT code, 20 runs (107 to 161 atoms): 16 to 46 s each on one H100.", "PBEsol stresses of the perfect crystal, for its lattice, in the DFT code (1 atoms): 4 s on 16 vCPUs (AMD EPYC).", "PBEsol single point, with a search for lower electronic states, in the DFT code, 9 runs (107 to 161 atoms): 14 to 28 s each on one H100.", "RPBE stresses of the perfect crystal, for its lattice, in the DFT code (1 atoms): 4 s on 16 vCPUs (AMD EPYC).", "RPBE single point, with a search for lower electronic states, in the DFT code, 9 runs (107 to 161 atoms): 17 to 29 s each on one H100.", "r²SCAN single point, with a search for lower electronic states, in the DFT code (161 atoms): 33 s on one H200.", "PBEsol single point, with a search for lower electronic states, in the DFT code (161 atoms): 21 s on one H200.", "RPBE single point, with a search for lower electronic states, in the DFT code (161 atoms): 19 s on one H200.", "r²SCAN single point, with a search for lower electronic states, in the DFT code (108 atoms): 138 s on 8 vCPUs (AMD EPYC).", "PBEsol single point, with a search for lower electronic states, in the DFT code (108 atoms): 62 s on 8 vCPUs (AMD EPYC).", "RPBE single point, with a search for lower electronic states, in the DFT code (108 atoms): 65 s on 8 vCPUs (AMD EPYC)."]}